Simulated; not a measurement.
{"material": "Zr₅Ge₃ on F-terminated diamond(111)", "family": "contacts to diamond", "design": {"semiconductor": "diamond", "face": "(111)", "contact": "Zr5Ge3", "termination": "F"}, "name": "Zr₅Ge₃ on F-terminated diamond(111)", "semiconductor": "diamond", "semiconductor_face": "(111)", "contact": "Zr5Ge3", "contact_structure": "Mn₅Si₃ type", "contact_space_group": "P6_3/mcm", "spin": "none, so any magnetic order is left out", "terminating_element": "F", "segregated_element": null, "method": "Periodic cells of alternating semiconductor and contact, each with two interfaces and its own orientation of the contact, which takes the strain. The learned potential PET-MAD chose each cell's endings and arrangement. Our DFT code then relaxed all but the semiconductor's middle in r²SCAN (PAW, 480 eV). A barrier joins r²SCAN's Fermi level to the bulk's HSE06 band edges through the electrostatic potential in that middle, with spin–orbit coupling in the valence edge. It and the interface energy are means of the cell's two interfaces. The interface energy is against the bulk semiconductor and the strained contact, whose strain energy is the learned potential's, at the chemical potentials given, which are in the middle of any range that is left free, and against the pure element for any added atoms. That with no reservoir has each cell at the potentials that favour it least, of those that the two crystals allow. A relaxation has settled once its forces are under 0.12 eV/Å and the next step promises under 0.03 eV, or once they are under 0.35 eV/Å and two steps have gained under 0.03 eV.", "check_against_measurements": {"summary": "This method failed its comparison with measurements on such contacts. Against published hole barriers of 38 contacts on bare or terminated diamond, it was 0.62 eV off (root mean square), and 0.31 eV too high on average. The difference between two contacts or terminations was 0.66 eV off, which ties with the 0.67 eV of predicting none. Compounds and interface energies are unchecked. That comparison came before terminated faces were made to keep their order, and a rerun of most of those cases was no better. The calculated gap is 5.30 eV, against a measured 5.47 (as quoted by Baumann and Nemanich, Journal of Applied Physics 83, 2072, 1998). So these values are this method's, and aren't known to be a real contact's.", "properties": {}}, "notes": ["with one cell, the barrier is that of the arrangement found, and another search could give a different one", "the interface energy includes the added atoms' binding, against their own gas or crystal, so it can be negative", "every interface is clean and at 0 K; the search lets the outer 3 to 4 Å of each crystal mix, which for a reactive metal can take up most or all of the contact, as that may be only 11 Å thick", "the search is short and can miss the lowest arrangement, and the barriers have no image lowering or band bending", "the k-mesh is shifted to leave out the zone's centre, so states at a band's very edge aren't sampled; a negative barrier means that the Fermi level lies in the band, and its size is rough", "VASP supplied the band edges' small steps from the k-mesh to the true extrema, and the spin–orbit shift", "each face has one terminating atom for each of its outer atoms, and the search favoured arrangements that keep that layer on it under the contact"], "caution": "Some of these results are doubtful; see the notes after them.", "electron_barrier_eV": 0.28, "hole_barrier_eV": 5.02, "hse06_band_gap_eV": 5.3, "interface_energy_J_per_m2": -3.97, "interface_energy_with_no_reservoir_J_per_m2": -3.74, "values_are": "means over the cells", "cells_without_a_result": 0, "barrier_standard_error_eV": 0.23, "barrier_standard_error_is": "from the 0.23 eV by which such a contact's cells usually scatter", "chemical_potentials_against_the_elements_eV": {"C": 0.0, "Zr": -0.71, "Ge": -1.18}, "cells": [{"contact_face": "(0001)", "contact_strains_percent": [-6.6, -6.6], "area_angstrom2": 49.4, "formula": "C162F18Ge12Zr22", "electron_barrier_eV": 0.28, "hole_barrier_eV": 5.02, "interface_energy_J_per_m2": -3.97, "k_mesh": [4, 4, 1], "largest_force_eV_per_angstrom": 0.159, "relaxation_settled": true, "thickest_mixed_layer_angstrom": 0.0, "contact_atoms": 34, "contact_atoms_over_3.6_angstrom_from_the_semiconductors": 34, "structure_from_the_learned_potential": {"lattice_angstrom": [[7.553, 0.0, 0.0], [-3.777, 6.541, 0.0], [2.507, 1.436, 35.541]], "species": ["Zr", "Zr", "Zr", "Zr", "Zr", "Ge", "Ge", "Ge", "Zr", "Zr", "F", "F", "F", "F", "F", "F", "F", "F", "F", "C", "C", "C", "C", "C", "C", "C", "C", "C", "C", "C", "C", "C", "C", "C", "C", "C", "C", "C", "C", "C", "C", "C", "C", "C", "C", "C", "C", "C", "C", "C", "C", "C", "C", "C", "C", "C", "C", "C", "C", "C", "C", "C", "C", "C", "C", "C", "C", "C", "C", "C", "C", "C", "C", "C", "C", "C", "C", "C", "C", "C", "C", "C", "C", "C", "C", "C", "C", "C", "C", "C", "C", "C", "C", "C", "C", "C", "C", "C", "C", "C", "C", "C", "C", "C", "C", "C", "C", "C", "C", "C", "C", "C", "C", "C", "C", "C", "C", "C", "C", "C", "C", "C", "C", "C", "C", "C", "C", "C", "C", "C", "C", "C", "C", "C", "C", "C", "C", "C", "C", "C", "C", "C", "C", "C", "C", "C", "C", "C", "C", "C", "C", "C", "C", "C", "C", "C", "C", "C", "C", "C", "C", "C", "C", "C", "C", "C", "C", "C", "C", "C", "C", "C", "C", "C", "C", "C", "C", "C", "C", "C", "C", "F", "F", "F", "F", "F", "F", "F", "F", "F", "Zr", "Zr", "Ge", "Ge", "Ge", "Zr", "Zr", "Zr", "Zr", "Zr", "Ge", "Ge", "Zr", "Ge", "Zr", "Zr", "Zr", "Zr", "Ge", "Zr", "Ge", "Zr", "Ge", "Zr"], "cartesian_positions_angstrom": [[2.517, 4.379, -14.788], [2.52, 0.021, -14.789], [-0.343, 3.788, -13.585], [4.461, 2.198, -13.582], [7.212, 0.612, -13.585], [0.995, 6.101, -13.144], [1.788, 2.195, -13.138], [4.773, 4.836, -13.152], [2.516, 0.008, -11.727], [2.517, 4.381, -11.729], [1.254, 0.736, -9.876], [-1.257, 5.073, -9.874], [3.799, 0.736, -9.874], [2.52, 2.896, -9.864], [6.277, 0.697, -9.856], [3.797, 5.099, -9.866], [5.027, 2.921, -9.859], [0.022, 2.904, -9.857], [1.244, 5.105, -9.866], [5.037, 2.908, -8.469], [0.002, 2.904, -8.465], [6.292, 0.727, -8.466], [3.779, 0.727, -8.44], [1.259, 0.729, -8.441], [-1.259, 5.086, -8.439], [2.518, 2.911, -8.433], [3.773, 5.086, -8.434], [1.264, 5.087, -8.433], [5.039, 1.457, -7.975], [-1.258, 3.63, -7.974], [-0.005, 1.452, -7.972], [-2.519, 5.815, -7.975], [2.52, 1.454, -7.973], [0.001, 5.813, -7.976], [3.781, 3.631, -7.97], [1.257, 3.633, -7.97], [2.519, 5.819, -7.971], [5.037, 1.453, -6.421], [-1.258, 3.633, -6.417], [-0.0, 1.454, -6.417], [-2.518, 5.812, -6.417], [0.001, 5.814, -6.418], [3.78, 3.633, -6.415], [1.258, 3.632, -6.416], [2.52, 1.453, -6.415], [2.518, 5.812, -6.416], [6.295, 2.179, -5.908], [3.78, 2.179, -5.909], [-2.516, 4.36, -5.905], [1.259, 2.178, -5.905], [0.0, 4.36, -5.905], [0.0, -0.0, -5.909], [5.037, 0.001, -5.908], [2.518, 4.359, -5.904], [2.518, -0.001, -5.911], [3.776, 2.18, -4.365], [6.294, 2.178, -4.364], [-2.519, 4.362, -4.361], [5.035, 0.0, -4.364], [2.518, 0.0, -4.368], [1.261, 2.179, -4.361], [0.001, 4.363, -4.362], [2.519, 4.358, -4.362], [3.778, 6.542, -4.364], [5.037, 2.906, -3.856], [3.775, 5.089, -3.852], [6.294, 0.724, -3.853], [0.001, 2.907, -3.858], [-1.258, 5.089, -3.854], [1.262, 0.725, -3.853], [2.519, 2.905, -3.851], [1.261, 5.088, -3.854], [3.776, 0.726, -3.854], [5.036, 2.907, -2.313], [3.777, 5.088, -2.313], [6.294, 0.727, -2.313], [0.0, 2.907, -2.313], [-1.259, 5.088, -2.313], [1.259, 0.727, -2.313], [2.518, 2.907, -2.313], [1.259, 5.088, -2.313], [3.777, 0.727, -2.313], [-1.259, 3.634, -1.799], [-2.518, 5.814, -1.799], [0.0, 1.454, -1.799], [1.259, 3.634, -1.799], [0.0, 5.814, -1.799], [2.518, 1.454, -1.799], [3.777, 3.634, -1.799], [2.518, 5.814, -1.799], [5.036, 1.454, -1.799], [-1.259, 3.634, -0.257], [-2.518, 5.814, -0.257], [0.0, 1.454, -0.257], [1.259, 3.634, -0.257], [0.0, 5.814, -0.257], [2.518, 1.454, -0.257], [3.777, 3.634, -0.257], [2.518, 5.814, -0.257], [5.036, 1.454, -0.257], [0.0, 4.361, 0.257], [-1.259, 6.541, 0.257], [1.259, 2.18, 0.257], [2.518, 4.361, 0.257], [1.259, 6.541, 0.257], [3.777, 2.18, 0.257], [5.036, 4.361, 0.257], [0.0, 0.0, 0.257], [-1.259, 2.18, 0.257], [0.0, 4.361, 1.799], [-1.259, 6.541, 1.799], [1.259, 2.18, 1.799], [2.518, 4.361, 1.799], [1.259, 6.541, 1.799], [3.777, 2.18, 1.799], [5.036, 4.361, 1.799], [0.0, 0.0, 1.799], [-1.259, 2.18, 1.799], [1.259, 5.088, 2.313], [3.777, 0.727, 2.313], [2.518, 2.907, 2.313], [3.777, 5.088, 2.313], [6.294, 0.727, 2.313], [5.036, 2.907, 2.313], [-1.259, 5.088, 2.313], [1.259, 0.727, 2.313], [0.0, 2.907, 2.313], [1.257, 5.088, 3.857], [3.775, 0.729, 3.854], [2.518, 2.908, 3.854], [3.775, 5.09, 3.851], [6.294, 0.727, 3.854], [5.032, 2.91, 3.854], [-1.259, 5.09, 3.852], [1.256, 0.729, 3.855], [0.0, 2.91, 3.856], [5.034, 1.455, 4.366], [2.517, 5.814, 4.364], [-0.002, 5.816, 4.365], [-2.519, 5.815, 4.36], [3.775, 3.638, 4.365], [-1.26, 3.636, 4.364], [2.516, 1.456, 4.365], [1.26, 3.634, 4.366], [-0.002, 1.455, 4.368], [5.036, 1.457, 5.909], [2.516, 5.814, 5.907], [-0.001, 5.816, 5.909], [-2.52, 5.817, 5.904], [3.773, 3.638, 5.91], [-0.002, 1.458, 5.912], [-1.261, 3.639, 5.91], [1.256, 3.638, 5.91], [2.514, 1.456, 5.909], [3.775, 2.182, 6.417], [1.259, 6.543, 6.416], [6.294, 2.185, 6.419], [5.033, 4.366, 6.419], [-1.26, 6.542, 6.417], [7.551, 0.001, 6.417], [-0.002, 4.364, 6.424], [2.515, 4.363, 6.425], [1.258, 2.184, 6.421], [1.257, 6.539, 7.969], [3.771, 2.187, 7.972], [-1.256, 2.185, 7.97], [2.515, 4.364, 7.981], [-1.26, 6.546, 7.975], [1.255, 2.188, 7.975], [0.003, 4.366, 7.98], [-0.001, 0.006, 7.975], [-2.522, 4.365, 7.976], [3.78, 0.731, 8.433], [5.036, 2.906, 8.433], [6.289, 0.732, 8.433], [3.775, 5.093, 8.444], [-1.261, 5.092, 8.444], [1.258, 0.732, 8.442], [2.514, 2.911, 8.469], [1.26, 5.093, 8.475], [-0.002, 2.912, 8.468], [2.541, 2.902, 9.858], [-0.03, 2.918, 9.859], [5.034, 2.93, 9.868], [3.762, 0.724, 9.865], [6.302, 0.723, 9.866], [1.28, 5.11, 9.866], [-1.249, 5.092, 9.879], [3.762, 5.078, 9.878], [1.261, 0.736, 9.872], [5.027, 1.452, 11.739], [-2.536, 5.813, 11.74], [2.766, 1.0, 13.137], [-1.796, 3.637, 13.153], [2.771, 6.271, 13.164], [0.327, 5.226, 13.591], [3.079, 3.636, 13.593], [0.33, 2.046, 13.601], [5.021, 1.459, 14.786], [-2.527, 5.819, 14.787], [-0.257, 6.243, 16.258], [-0.257, 1.034, 16.269], [2.17, 5.237, 16.285], [4.252, 3.638, 16.264], [2.169, 2.041, 16.291], [-0.599, 3.639, 16.292], [-2.523, 5.818, 17.771], [5.022, 1.457, 17.772], [-1.759, 3.636, 19.272], [0.323, 5.236, 19.265], [2.751, 6.24, 19.269], [0.325, 2.036, 19.253], [2.752, 1.033, 19.277], [3.094, 3.636, 19.261]]}, "structure_relaxed_in_r2scan": {"lattice_angstrom": [[7.553, 0.0, 0.0], [-3.777, 6.541, 0.0], [2.476, 1.404, 36.633]], "species": ["Zr", "Zr", "Zr", "Zr", "Zr", "Ge", "Ge", "Ge", "Zr", "Zr", "F", "F", "F", "F", "F", "F", "F", "F", "F", "C", "C", "C", "C", "C", "C", "C", "C", "C", "C", "C", "C", "C", "C", "C", "C", "C", "C", "C", "C", "C", "C", "C", "C", "C", "C", "C", "C", "C", "C", "C", "C", "C", "C", "C", "C", "C", "C", "C", "C", "C", "C", "C", "C", "C", "C", "C", "C", "C", "C", "C", "C", "C", "C", "C", "C", "C", "C", "C", "C", "C", "C", "C", "C", "C", "C", "C", "C", "C", "C", "C", "C", "C", "C", "C", "C", "C", "C", "C", "C", "C", "C", "C", "C", "C", "C", "C", "C", "C", "C", "C", "C", "C", "C", "C", "C", "C", "C", "C", "C", "C", "C", "C", "C", "C", "C", "C", "C", "C", "C", "C", "C", "C", "C", "C", "C", "C", "C", "C", "C", "C", "C", "C", "C", "C", "C", "C", "C", "C", "C", "C", "C", "C", "C", "C", "C", "C", "C", "C", "C", "C", "C", "C", "C", "C", "C", "C", "C", "C", "C", "C", "C", "C", "C", "C", "C", "C", "C", "C", "C", "C", "C", "F", "F", "F", "F", "F", "F", "F", "F", "F", "Zr", "Zr", "Ge", "Ge", "Ge", "Zr", "Zr", "Zr", "Zr", "Zr", "Ge", "Ge", "Zr", "Ge", "Zr", "Zr", "Zr", "Zr", "Ge", "Zr", "Ge", "Zr", "Ge", "Zr"], "cartesian_positions_angstrom": [[2.536, 4.379, -15.246], [2.559, 0.023, -15.244], [-0.342, 3.724, -14.234], [4.503, 2.166, -14.185], [7.213, 0.608, -14.173], [1.021, 6.092, -13.338], [1.776, 2.198, -13.482], [4.826, 4.791, -13.54], [2.47, 0.017, -12.187], [2.614, 4.341, -12.19], [1.268, 0.716, -9.865], [-1.249, 5.074, -9.859], [3.794, 0.72, -9.856], [2.53, 2.899, -9.857], [6.308, 0.705, -9.846], [3.791, 5.088, -9.863], [5.053, 2.901, -9.846], [0.016, 2.904, -9.842], [1.277, 5.084, -9.854], [5.048, 2.902, -8.478], [0.011, 2.9, -8.476], [6.307, 0.72, -8.481], [3.787, 0.721, -8.468], [1.268, 0.721, -8.468], [-1.249, 5.08, -8.47], [2.529, 2.904, -8.46], [3.786, 5.08, -8.463], [1.271, 5.08, -8.464], [5.047, 1.449, -7.98], [-1.249, 3.629, -7.976], [0.01, 1.446, -7.976], [-2.51, 5.808, -7.982], [2.526, 1.449, -7.979], [0.009, 5.807, -7.978], [3.787, 3.629, -7.973], [1.269, 3.628, -7.973], [2.529, 5.808, -7.978], [5.045, 1.448, -6.429], [-1.25, 3.627, -6.426], [0.009, 1.45, -6.424], [-2.507, 5.809, -6.429], [0.008, 5.808, -6.427], [3.784, 3.628, -6.422], [1.268, 3.628, -6.422], [2.527, 1.448, -6.427], [2.526, 5.81, -6.426], [6.301, 2.175, -5.911], [3.785, 2.174, -5.912], [-2.511, 4.356, -5.915], [1.268, 2.176, -5.911], [0.006, 4.356, -5.912], [0.008, -0.004, -5.917], [5.042, -0.004, -5.916], [2.525, 4.358, -5.912], [2.525, -0.004, -5.912], [3.781, 2.176, -4.37], [6.298, 2.176, -4.367], [-2.513, 4.358, -4.372], [5.04, -0.003, -4.373], [2.523, -0.002, -4.369], [1.265, 2.177, -4.368], [0.004, 4.358, -4.369], [2.523, 4.359, -4.369], [3.782, 6.539, -4.373], [5.038, 2.906, -3.856], [3.781, 5.087, -3.856], [6.298, 0.722, -3.856], [0.004, 2.904, -3.856], [-1.256, 5.086, -3.856], [1.262, 0.724, -3.856], [2.522, 2.906, -3.855], [1.262, 5.086, -3.856], [3.782, 0.724, -3.855], [5.036, 2.907, -2.313], [3.777, 5.088, -2.313], [6.294, 0.727, -2.313], [0.0, 2.907, -2.313], [-1.259, 5.088, -2.313], [1.259, 0.727, -2.313], [2.518, 2.907, -2.313], [1.259, 5.088, -2.313], [3.777, 0.727, -2.313], [-1.259, 3.634, -1.799], [-2.518, 5.814, -1.799], [0.0, 1.454, -1.799], [1.259, 3.634, -1.799], [0.0, 5.814, -1.799], [2.518, 1.454, -1.799], [3.777, 3.634, -1.799], [2.518, 5.814, -1.799], [5.036, 1.454, -1.799], [-1.259, 3.634, -0.257], [-2.518, 5.814, -0.257], [0.0, 1.454, -0.257], [1.259, 3.634, -0.257], [0.0, 5.814, -0.257], [2.518, 1.454, -0.257], [3.777, 3.634, -0.257], [2.518, 5.814, -0.257], [5.036, 1.454, -0.257], [0.0, 4.361, 0.257], [-1.259, 6.541, 0.257], [1.259, 2.18, 0.257], [2.518, 4.361, 0.257], [1.259, 6.541, 0.257], [3.777, 2.18, 0.257], [5.036, 4.361, 0.257], [0.0, 0.0, 0.257], [-1.259, 2.18, 0.257], [0.0, 4.361, 1.799], [-1.259, 6.541, 1.799], [1.259, 2.18, 1.799], [2.518, 4.361, 1.799], [1.259, 6.541, 1.799], [3.777, 2.18, 1.799], [5.036, 4.361, 1.799], [0.0, 0.0, 1.799], [-1.259, 2.18, 1.799], [1.259, 5.088, 2.313], [3.777, 0.727, 2.313], [2.518, 2.907, 2.313], [3.777, 5.088, 2.313], [6.294, 0.727, 2.313], [5.036, 2.907, 2.313], [-1.259, 5.088, 2.313], [1.259, 0.727, 2.313], [0.0, 2.907, 2.313], [1.256, 5.09, 3.856], [3.775, 0.728, 3.856], [2.514, 2.908, 3.856], [3.773, 5.092, 3.856], [6.291, 0.726, 3.855], [5.034, 2.91, 3.855], [-1.263, 5.091, 3.856], [1.254, 0.728, 3.856], [-0.002, 2.908, 3.856], [5.032, 1.456, 4.368], [2.514, 5.816, 4.374], [-0.005, 5.816, 4.37], [-2.523, 5.817, 4.374], [3.772, 3.638, 4.366], [-1.262, 3.638, 4.368], [2.513, 1.454, 4.369], [1.255, 3.637, 4.37], [-0.006, 1.455, 4.371], [5.03, 1.458, 5.912], [2.512, 5.816, 5.917], [-0.006, 5.819, 5.914], [-2.525, 5.817, 5.918], [3.768, 3.638, 5.91], [-0.005, 1.458, 5.914], [-1.264, 3.642, 5.912], [1.252, 3.64, 5.914], [2.508, 1.456, 5.912], [3.767, 2.184, 6.421], [1.252, 6.547, 6.426], [6.287, 2.188, 6.422], [5.026, 4.364, 6.426], [-1.267, 6.545, 6.429], [7.545, 0.005, 6.43], [-0.008, 4.367, 6.428], [2.51, 4.364, 6.431], [1.251, 2.188, 6.428], [1.248, 6.546, 7.978], [3.768, 2.187, 7.972], [-1.269, 2.188, 7.974], [2.507, 4.368, 7.982], [-1.268, 6.548, 7.983], [1.248, 2.189, 7.979], [-0.01, 4.369, 7.98], [-0.008, 0.008, 7.982], [-2.527, 4.368, 7.979], [3.768, 0.735, 8.458], [5.025, 2.914, 8.46], [6.282, 0.736, 8.465], [3.766, 5.095, 8.471], [-1.269, 5.094, 8.468], [1.248, 0.737, 8.472], [2.507, 2.914, 8.479], [1.247, 5.094, 8.488], [-0.012, 2.916, 8.482], [2.5, 2.913, 9.847], [-0.021, 2.911, 9.849], [5.026, 2.918, 9.857], [3.757, 0.731, 9.864], [6.279, 0.734, 9.858], [1.251, 5.104, 9.855], [-1.268, 5.094, 9.868], [3.756, 5.095, 9.861], [1.25, 0.75, 9.864], [4.928, 1.442, 12.148], [-2.469, 5.844, 12.148], [2.731, 1.031, 13.563], [-1.787, 3.623, 13.394], [2.761, 6.273, 13.348], [0.328, 5.219, 14.094], [3.057, 3.652, 14.124], [0.334, 2.097, 14.154], [5.039, 1.454, 15.198], [-2.552, 5.778, 15.196], [-0.248, 6.205, 16.717], [-0.252, 1.02, 16.745], [2.168, 5.212, 16.928], [4.24, 3.617, 16.752], [2.193, 1.973, 16.897], [-0.625, 3.615, 16.972], [-2.524, 5.796, 18.284], [5.021, 1.429, 18.285], [-1.75, 3.605, 19.839], [0.308, 5.24, 19.617], [2.75, 6.208, 19.833], [0.331, 2.019, 19.596], [2.745, 1.016, 19.856], [3.12, 3.611, 19.572]]}}], "notes_on_the_results": {"notes": ["at electron barriers under 0.36 eV the Fermi level is inside r²SCAN's own conduction band, whose electrons may hold the barrier up", "the search could add or remove atoms at the chemical potentials given, as if from a reservoir, and the interface energy includes what that gained; had the two crystals been their only source, with pure elements left over, the same cells would give −3.74 J/m², or less if those elements reacted in turn"]}, "run_times": ["structure search with the learned potential PET-MAD (214 atoms): 1,306 s on 16 vCPUs (AMD EPYC).", "r²SCAN relaxation in our DFT code (214 atoms): 634 s on 16 vCPUs (Intel Xeon).", "r²SCAN single point in our DFT code (214 atoms): 1,163 s on 16 vCPUs (Intel Xeon)."]}